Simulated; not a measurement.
{"formula": "Sr4As2O", "space_group": "I4/mmm", "property": "infrared spectrum", "method": {"name": "r²SCAN+rVV10, from the harmonic vibrations at Γ and the Born charges, with the response to a field in r²SCAN", "program": "dft", "known_error": "In our tests of r²SCAN on 200 measured infrared and Raman lines of 41 crystals, half of the frequencies were within 1.6% and nine in ten within 7%, soft ones worst, but no intensity was compared with a measurement."}, "notes": ["By symmetry, the optical modes are 2A1g + 2Eg, seen in Raman spectra alone; 3A2u + 4Eu, seen in infrared spectra alone; and B2u, seen in neither.", "The lines are at their harmonic, transverse frequencies. Stability away from Γ wasn't calculated. Intensities are areas, averaged over directions and for a mole of the formula as it's written. A relative one has the largest as 100, and is null where symmetry forbids the line. Brackets give the direction of the field that is absorbed. Only the main shares of the kinetic energy are given. A line with no motion named may still stretch bonds.", "The remaining notes are on the crystal's structure and ground state.", "The gap in r²SCAN+rVV10 is typically 20 to 30% too narrow, by our tests."], "structure": {"cell": {"a": 4.827, "c": 16.286}, "sites": [["Sr", "4c", 0, 0.5, 0], ["Sr", "4e", 0, 0, 0.1731], ["As", "4e", 0, 0, 0.3639], ["O", "2a", 0, 0, 0]], "relaxed_in": "r²SCAN+rVV10", "starting_structure": "a calculated one from the Materials Project"}, "values": {"infrared_active_lines": 7, "strongest_line_cm-1": 367, "its_intensity_km_per_mol": 1301, "total_intensity_km_per_mol": 3233, "highest_polar_longitudinal_frequency_cm-1": 404, "lines": [{"frequency_cm-1": 61, "symmetry": "A2u (∥ c)", "relative_intensity": 34, "raman_active": false, "kinetic_energy": "O 53%, Sr 46%", "motion": "stretches Sr–O"}, {"frequency_cm-1": 67, "symmetry": "Eu (⊥ c)", "relative_intensity": 21, "raman_active": false, "kinetic_energy": "Sr 83%, As 17%"}, {"frequency_cm-1": 81, "symmetry": "B2u", "relative_intensity": null, "raman_active": false, "kinetic_energy": "Sr 100%"}, {"frequency_cm-1": 86, "symmetry": "Eg", "relative_intensity": null, "raman_active": true, "kinetic_energy": "Sr 95%"}, {"frequency_cm-1": 97, "symmetry": "Eg", "relative_intensity": null, "raman_active": true, "kinetic_energy": "As 95%"}, {"frequency_cm-1": 107, "symmetry": "Eu (⊥ c)", "relative_intensity": 50, "raman_active": false, "kinetic_energy": "As 53%, Sr 46%"}, {"frequency_cm-1": 131, "symmetry": "A1g", "relative_intensity": null, "raman_active": true, "kinetic_energy": "Sr 97%"}, {"frequency_cm-1": 146, "symmetry": "A2u (∥ c)", "relative_intensity": 29, "raman_active": false, "kinetic_energy": "As 64%, Sr 36%"}, {"frequency_cm-1": 163, "symmetry": "A1g", "relative_intensity": null, "raman_active": true, "kinetic_energy": "As 97%"}, {"frequency_cm-1": 164, "symmetry": "Eu (⊥ c)", "relative_intensity": 8, "raman_active": false, "kinetic_energy": "Sr 91%"}, {"frequency_cm-1": 215, "symmetry": "A2u (∥ c)", "relative_intensity": 7, "raman_active": false, "kinetic_energy": "Sr 50%, O 44%"}, {"frequency_cm-1": 367, "symmetry": "Eu (⊥ c)", "relative_intensity": 100, "raman_active": false, "kinetic_energy": "O 88%", "motion": "stretches Sr–O"}]}, "ground_state": {"method": "r²SCAN+rVV10", "program": "dft", "energy_above_hull_meV_per_atom": 0, "magnetic_order": "none"}, "notes_on_the_results": {"notes": ["The Born charges, as means over directions and each element's atoms, are 2.34 for Sr, −3.16 for As and −3.05 for O."]}, "run_times": {"this_property": ["r²SCAN+rVV10 finite-difference Γ-point phonons with their ground state (7 atoms, 72 k-points): 79 s on 16 vCPUs (AMD EPYC).", "r²SCAN DFPT permittivity and Born charges with their ground state (7 atoms, 72 k-points, 864-point k-mesh for the field's response in a reduced basis): 3.9 min on 4 vCPUs (AMD EPYC).", "Together these used 37 vCPU-minutes."]}}